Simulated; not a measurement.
{"formula": "MgMnWO6", "space_group": "P4_2nm", "property": "magnetic ground state among collinear orders", "method": {"name": "r²SCAN+U (U = 1.7 eV on Mn and 3 eV on W)", "program": "dft", "known_error": "On oxides and halides with a U in our tests, it told rightly whether a magnet has a net moment or is an antiferromagnet in 158 of 184, missed measured ordered moments by 0.3 μB on average, and gave an order to 10 of 11 that really have none. Its competing phases and elements may have used any of our builds. Put on one zero, their energies agreed within 0.13 meV per atom in nine of ten, but about one magnetic run in fifty ended in another state."}, "notes": ["The moments are spins alone, and a site's is that within a sphere whose radius is about 0.4 of its atom's shortest bond.", "The values with spin–orbit coupling rest on a further run, with no atom moved and the spins started along c. All the others leave it out.", "In our tests on oxides, the gap in r²SCAN with a U missed measured ones by 0.5 eV on average, and was about as often too wide as too narrow."], "caution": "Some of these results are doubtful; see the notes after them.", "structure": {"cell": {"a": 4.582, "c": 8.852}, "sites": [["Mg", "2a", 0, 0, 0], ["Mn", "2a", 0, 0, 0.3293], ["W", "2a", 0, 0, 0.667], ["O", "4c", 0.1848, 0.1848, 0.4954], ["O", "4c", 0.2024, 0.2024, 0.1739], ["O", "4c", 0.2072, 0.2072, 0.8169]], "relaxed_in": "r²SCAN+U (U = 1.7 eV on Mn and 3 eV on W)", "starting_structure": "a calculated one from the Alexandria database"}, "values": {"magnetic_order": "antiferromagnetic", "kind_of_order_is_decided_in_this_method": true, "net_moment_μB_per_formula_unit": 0.0, "site_moments_μB": {"Mn": [2.59, -2.59]}, "with_spin_orbit": {"sizes_of_spin_moments_μB": {"Mn": 2.59}}, "without_it_on_the_same_k_points": {"sizes_of_spin_moments_μB": {"Mn": 2.59}}, "list_of_orders": [{"order": "the ground state's order (spins opposed in all of the Mn–Mn pairs at 4.58 Å and half at 5.48 Å)", "energy_meV_per_magnetic_atom": -5.3}, {"order": "spins opposed in half of the Mn–Mn pairs at 4.58 Å and half at 5.48 Å", "energy_meV_per_magnetic_atom": -0.4}, {"order": "parallel spins", "energy_meV_per_magnetic_atom": 0}, {"order": "spins opposed in none of the Mn–Mn pairs at 4.58 Å and half at 5.48 Å", "energy_meV_per_magnetic_atom": 3.2}]}, "ground_state": {"method": "r²SCAN+U", "program": "dft", "energy_above_hull_meV_per_atom": 61}, "notes_on_the_results": {"notes": ["By their coarse meshes of k-points, the list's energies can be several meV off.", "Spins are opposed in all of the Mn–Mn pairs at 4.58 Å and in half at 5.48 Å. The spins form (111) layers 1.5 Å apart, two up and two down.", "This is the lowest state found from eight collinear starts. The list's distances and energies, per Mn, are from rougher runs with fewer k-points, on the structure relaxed from parallel spins. With the full k-points, and relaxed only where that promised a gain, this state lies 5.2 meV per Mn below parallel spins. Relaxing this order promised next to no gain, so its structure is the one to which the parallel start relaxed. The list leaves out further states, from +6.3 up."]}}